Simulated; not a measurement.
{"formula": "CdO", "space_group": "Fm-3m", "property": "the optical frequencies, with the atoms that move in each", "method": {"name": "lattice dynamics at Γ, starting from the crystal as relaxed in HSE06+D3", "program": "our DFT code", "run_in": "HSE06+D3", "as_run": ["Our DFT code calculated the vibrations at Γ by perturbation theory in HSE06+D3, for the relaxed crystal."], "in_general": "The harmonic frequencies at the zone centre of the primitive cell are calculated in the ground state's own method and magnetic order, for a metal or an insulator. They leave out the longitudinal shift, anharmonicity and the rest of the zone, so they can't show that a crystal is stable. Against 15 or more crystals' measurements, r²SCAN's and HSE06's highest frequency was typically 2 or 3% off, more if soft. Our DFT code gives the force constants, or VASP the forces on displaced atoms, from which our own scripts take them. The scripts impose the crystal's symmetry and the acoustic sum rule, and find the modes."}, "notes": ["Our DFT code calculated the vibrations at Γ by perturbation theory in HSE06+D3, for the relaxed crystal."], "values": {"lowest_optical_vibration_at_Γ_in_cm⁻¹": 274, "highest_vibration_at_Γ_without_the_longitudinal_shift_in_cm⁻¹": 274}, "structure": {"cell": {"a": 4.66}, "sites": [["Cd", "4a", 0, 0, 0], ["O", "4b", 0.5, 0.5, 0.5]], "relaxed_in": "HSE06+D3", "starting_structure": "a measured one from the Crystallography Open Database"}, "notes_on_the_results": {"notes": ["Optical vibrations at Γ in cm⁻¹: 274 (×3). Its kinetic energy is 88% O and 12% Cd. In a polar crystal these are the transverse frequencies.", "Each element's frequency in cm⁻¹, if one of its atoms moved in every primitive cell, all in step, with the other atoms held, as a root mean square over sites and directions: Cd 97 and O 256. That leaves out the forces between an atom and its own copies, the nearest 3.3 Å away, so an atom that moved alone could be far faster. The root mean square of all the frequencies at Γ, with the three acoustic ones as zero, is 194 cm⁻¹."]}, "run_times": {"this_calculation": ["Our DFT code, HSE06+D3 DFPT Γ-point phonons with their ground state (2 atoms, 8×8×8 k-mesh): 17 s on 16 vCPUs (Intel Xeon)."]}}